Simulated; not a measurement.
{"formula": "Nb7Co6", "space_group": "R-3m", "property": "orbital make-up of the electronic states", "method": {"name": "r²SCAN, with Löwdin's projections of the states", "program": "our DFT code", "known_error": "In our tests on 61 crystals, our DFT code and VASP agreed within 0.05 eV on a centre and 1 point on a share nine times in ten, but another choice of orbitals often changes a share by 10 to 60% of itself, and typically moves a centre by 0.1 eV, or by 0.3 for an early metal's d and 0.7 for a metal's p."}, "notes": ["Our DFT code projects the states on free atoms' orbitals, made orthogonal by Löwdin's method, and our own script averages over energy, so counts and shares are approximate.", "A shell's centre is the mean energy of the middle 80% of its filled states, over all its element's atoms, and its marks are the means around their 10% and 90% points. Its count includes its share of the bonds, so a formally empty shell has one too.", "Energies are from the Fermi level, and states are counted down to −12 eV, or −17 for Nb 4d. A shell may have gaps between its marks, so its centre is a mean and needn't be a level. Weight in a distant band can pull a mark far out, and the centre too.", "Densities of states are of both spins, and are converged to about 5%, except beside narrow peaks and in dips. Those at the Fermi level are averaged over about 0.1 eV, so beside a steep edge they take in its tail.", "The rest of the states lies in shells that aren't named, such as most elements' outer s, or in no orbital, as between the atoms. Most metals' empty p shells aren't projected on, so their neighbours' counts and shares take in part of that weight.", "The remaining notes are on the crystal's structure and ground state.", "r²SCAN puts the magnetic metals Cr, Fe and Co too low in energy beside many of their compounds, so one that has been made can seem unstable, most of all where that element is among its competing phases.", "r²SCAN can give a metal moments that are too large, or that the real one lacks, and can choose the wrong order."], "caution": "The crystal's structure or ground state is in some doubt; see the notes after the results.", "values": {"filled_shells": {"Nb 4d": {"electrons_per_atom": 4.3, "centre_eV": -2.31, "lower_mark_eV": -4.4, "upper_mark_eV": -0.5}, "Co 3d": {"electrons_per_atom": 7.8, "centre_eV": -2.31, "lower_mark_eV": -3.9, "upper_mark_eV": -0.7}}, "states_at_the_fermi_level_per_eV_per_atom": 0.94, "mean_states_per_eV_per_atom_in_ranges_from_the_fermi_level": {"−1.5 to 0 eV": 1.24, "−0.3 to 0 eV": 0.97, "0 to 0.3 eV": 0.9, "0 to 1.5 eV": 0.94}, "shares_at_the_fermi_level_percent": {"Nb 4d": 51, "Co 3d": 38, "the rest": 11}, "states_at_the_fermi_level_per_eV_per_atom_of_its_element": {"Nb 4d": 0.89, "Co 3d": 0.77}}, "structure": {"cell": {"a": 4.969, "c": 26.214}, "sites": [["Nb", "3a", 0, 0, 0], ["Nb", "6c", 0, 0, 0.1654], ["Nb", "6c", 0, 0, 0.3464], ["Nb", "6c", 0, 0, 0.4505], ["Co", "18h", 0.1626, 0.8374, 0.7452]], "relaxed_in": "r²SCAN", "starting_structure": "a calculated one from the Materials Project"}, "ground_state": {"method": "r²SCAN", "program": "our DFT code", "energy_above_hull_meV_per_atom": 41, "magnetic_order": "antiferromagnetic"}, "notes_on_the_results": {"notes": ["Within 1.5 eV of the Fermi level the density of states, per eV and atom and averaged over about 0.1 eV, is highest (1.58) at −1.00 eV. Within 1.5 eV of the Fermi level it is lowest (0.80) at +0.45 eV.", "The remaining notes are on the crystal's structure and ground state.", "In its magnetic order, a distortion strains the crystal by up to 1.7% and shifts atoms by up to 0.01 Å, which is averaged out in the structure that is given."]}, "run_times": {"this_property": ["Our DFT code, r²SCAN single point with density of states (13 atoms, 9×9×9 k-mesh, 16×16×16 k-mesh for the density of states, spin-polarised): 8.7 min on 16 vCPUs (AMD EPYC)."]}}